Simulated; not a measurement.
{"formula": "Li4SeO5", "space_group": "C2/c", "property": "point defect", "of": {"defect": "O vacancy", "site": ["O", "8f", 0.178, 0.3288, 0.6596]}, "method": {"name": "DD-RSH-CAM supercell at one k-point, with the atoms held where r²SCAN left them after a search in PBEsol, and corrected for its size", "program": "VASP 6.6.1, with our DFT code for the band gap and the permittivities, and pydefect 0.10.1 for the correction", "known_error": "Seven anion vacancies' levels were 0.2 eV from measured ones on average."}, "notes": ["In our tests on nine oxides of Zn, Cd or main-group metals, DD-RSH-CAM's gap was always wider than the measured one, by 0.7 eV on average. So this gap may be too wide, and levels may lie nearer one edge or both than is given.", "The remaining notes are on the crystal's structure and ground state.", "The gap in r²SCAN is typically 20 to 30% too narrow, by our tests."], "caution": "Some of these results are doubtful; see the notes after them.", "structure": {"cell": {"a": 8.692, "b": 5.725, "c": 7.797, "beta": 98.22}, "sites": [["Li", "8f", 0.1063, 0.1717, 0.4432], ["Li", "8f", 0.1984, 0.3354, 0.1464], ["Se", "4e", 0, 0.6714, 0.25], ["O", "4e", 0, 0.3711, 0.25], ["O", "8f", 0.0889, 0.1785, 0.9265], ["O", "8f", 0.178, 0.3288, 0.6596]], "relaxed_in": "r²SCAN", "starting_structure": "a calculated one from the Materials Project"}, "values": {"host_band_gap_eV": 7.5, "stable_charges": [2, 0], "further_charges_may_be_stable": true, "transition_levels": [{"charges": "+2/0", "above_valence_band_eV": 4.52, "below_conduction_band_eV": 2.97}]}, "ground_state": {"method": "r²SCAN", "program": "our DFT code", "energy_above_hull_meV_per_atom": 0, "magnetic_order": "none"}, "notes_on_the_results": {"notes": ["Charges from +2 to 0 were calculated, in a supercell of 80 atoms whose images lie 9.7 Å apart. There, at one mean-value k-point, away from Γ, VASP relaxed eight defect structures with PBEsol, and then, with r²SCAN, the best at each charge that the defect held. A relaxation stops, often at its first step in the second functional, once it is predicted to gain under 4 meV more in the first or 8 meV in the second, and that gain is counted. One that runs out of steps may have up to 50 meV left. The size correction (after Kumagai and Oba) uses a static permittivity of 5.8 to 12.8 by axis. Of three sites it is on the one that is lowest at a charge of +2, by 0.52 and 0.67 eV in PBEsol. Its other charges were started only there, and on another site its levels may differ.", "VASP then ran DD-RSH-CAM on three of the defect's structures and on the perfect cell, with the atoms held. Those are the states that were stable in r²SCAN or might become so, and the hybrid hasn't tested any other charge. The valence-band top is the perfect cell's highest level, moved by r²SCAN's step from its k-point to the true top, and the gap of 7.5 eV is DD-RSH-CAM's by our DFT code. DD-RSH-CAM's share of exact exchange falls from 100% at short range to 35% at long range, which is the inverse of the crystal's electronic permittivity, and is half way between at 0.3 Å.", "As the Fermi level rises through the gap, the defect's charge goes from +2 to 0. (+2/0) lies 4.52 eV above the valence-band top and 2.97 eV below the conduction-band bottom. It takes more than one electron at once, but there the charge +1 lies 0.07 eV higher, so near that a negative U isn't shown. No negative state was found to be stable in the gap.", "Counting from the valence-band top, the study from r²SCAN's energies, in HSE06's gap of 4.8 eV, has (+2/+1) at 2.20 eV; (+1/0) at 2.38 eV. That puts (+2/+1) 2.61 eV and (+1/0) 2.43 eV below HSE06's conduction-band bottom.", "At a charge of +2, its nearest Se (at first 1.79 Å away) moves about 0.25 Å outwards, and its 4 nearest Li (at first 1.93 to 2.14 Å away) move about 0.3 Å outwards. At a charge of 0, its nearest Se (at first 1.79 Å away) moves about 0.15 Å inwards, and its 4 nearest Li (at first 1.93 to 2.14 Å away) move about 0.25 Å outwards.", "At a charge of 0, DD-RSH-CAM leaves a force of 2.0 eV/Å, net of any in the perfect cell, on an atom, so that state might gain up to some tenths of an eV by relaxing.", "No run was made at a negative charge, since the search stops where PBEsol shows no level of the defect's own for more electrons, so such a state isn't ruled out.", "The remaining notes are on the crystal's structure and ground state.", "Learned potentials relaxed some other structures of this formula and put them higher, and DFT didn't calculate them, so one may still be lower."]}, "run_times": {"this_property": ["Our DFT code, r²SCAN DFPT permittivity and Born charges with their ground state (20 atoms, 48 k-points, further k-points of its own for the field's response): 12 s on 16 vCPUs (AMD EPYC).", "Our DFT code, RPA@r²SCAN dielectric matrix at one q-point with its ground state (20 atoms, 3 k-points, 801 empty bands, 150 eV screening cutoff): 12 s on 16 vCPUs (Intel Xeon).", "Our DFT code, DD-RSH-CAM single point (20 atoms, 30 k-points): 72 s on 16 vCPUs (Intel Xeon).", "Our DFT code, DD-RSH-CAM's screened stand-in single point with band energies (20 atoms, 30 k-points, bands at 2 k-points): 71 s on 16 vCPUs (Intel Xeon).", "Our DFT code, r²SCAN single point (20 atoms, 48 k-points): 14 s on 4 vCPUs (Intel Xeon Platinum 8175M).", "Our DFT code, HSE06 single point with band energies (20 atoms, 30 k-points, bands at 2 k-points): 23 s on 16 vCPUs (AMD EPYC).", "Our DFT code, r²SCAN single point with band energies (20 atoms, 108 k-points, bands at 4 k-points): 7 s on 4 vCPUs (AMD EPYC).", "Our DFT code, r²SCAN DFPT Γ-point phonons, permittivity and Born charges with their ground state (20 atoms, 48 k-points, further k-points of its own for the field's response): 25 s on 16 vCPUs (AMD EPYC).", "pydefect, finite-size charge corrections, 10 runs: 1 to 3 s each on 4 vCPUs (AMD EPYC), summing to 15 s.", "Its runs, timed or not, include those on the perfect crystal, and the semilocal search for the defect's structures."]}}